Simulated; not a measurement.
{"formula": "Cs2CdSn3Se8", "space_group": "P2_12_12_1", "property": "point defect", "of": {"defect": "Se vacancy", "site": ["Se", "4a", 0.0337, 0.8682, 0.4587]}, "method": {"name": "DD-RSH-CAM supercell at one k-point, with the atoms held where r²SCAN+rVV10 left them after a search in PBEsol, and corrected for its size", "program": "VASP 6.6.1, with our DFT code for the band gap and the permittivities, and pydefect 0.10.1 for the correction", "known_error": "Seven anion vacancies' levels were 0.2 eV from measured ones on average."}, "notes": ["The remaining notes are on the crystal's structure and ground state.", "The gap in r²SCAN+rVV10 is typically 20 to 30% too narrow, by our tests."], "caution": "Some of these results are doubtful; see the notes after them.", "values": {"host_band_gap_eV": 2.6, "stable_charges": [2, 0], "further_charges_may_be_stable": true, "transition_levels": [{"charges": "+2/0", "above_valence_band_eV": 0.68, "below_conduction_band_eV": 1.92}]}, "structure": {"cell": {"a": 7.962, "b": 12.67, "c": 18.559}, "sites": [["Cs", "4a", 0.2442, 0.1844, 0.1565], ["Cs", "4a", 0.249, 0.8787, 0.0499], ["Cd", "4a", 0.0169, 0.9978, 0.3461], ["Sn", "4a", 0.0077, 0.479, 0.6535], ["Sn", "4a", 0.2341, 0.4258, 0.9847], ["Sn", "4a", 0.2393, 0.4433, 0.3231], ["Se", "4a", 0.0088, 0.1163, 0.9499], ["Se", "4a", 0.0151, 0.107, 0.7376], ["Se", "4a", 0.0253, 0.8751, 0.2298], ["Se", "4a", 0.0337, 0.8682, 0.4587], ["Se", "4a", 0.2358, 0.6323, 0.1588], ["Se", "4a", 0.2352, 0.6239, 0.9542], ["Se", "4a", 0.2411, 0.8596, 0.8506], ["Se", "4a", 0.2411, 0.6418, 0.3546]], "relaxed_in": "r²SCAN+rVV10", "starting_structure": "a measured one from the Crystallography Open Database"}, "ground_state": {"method": "r²SCAN+rVV10", "program": "our DFT code", "energy_above_hull_meV_per_atom": 0, "magnetic_order": "none"}, "notes_on_the_results": {"notes": ["Charges from +2 to 0 were calculated, in a supercell of 112 atoms whose images lie 15.0 Å apart. There, at one mean-value k-point, away from Γ, VASP relaxed nine defect structures with PBEsol, and then, with r²SCAN+rVV10, the best at each charge that the defect held. A relaxation stops, often at its first step in the second functional, once it is predicted to gain under 4 meV more in the first or 8 meV in the second, and that gain is counted. One that runs out of steps may have up to 50 meV left. The size correction (after Kumagai and Oba) uses a static permittivity taken as 7.8 to 11.7 by axis. In our DFT code's perturbation theory with r²SCAN a polar vibration is too near zero in frequency to fix the permittivity, and that vibration is taken as real and very soft. Of three sites it is on the one that is lowest at a charge of +2, by 0.44 and 0.59 eV in PBEsol. Its other charges were started only there, and on another site its levels may differ. Of the eight sites that Se has, only three were calculated.", "VASP then ran DD-RSH-CAM on three of the defect's structures and on the perfect cell, with the atoms held. Those are the states that were stable in r²SCAN or might become so, and the hybrid hasn't tested any other charge. The valence-band top is the perfect cell's highest level, moved by r²SCAN's step from its k-point to the true top, and the gap of 2.6 eV is DD-RSH-CAM's by our DFT code. These values leave out spin–orbit coupling, which narrows the ground state's gap by 0.08 eV. DD-RSH-CAM's share of exact exchange falls from 100% at short range to 18% at long range, which is the inverse of the crystal's electronic permittivity, and is half way between at 0.4 Å.", "As the Fermi level rises through the gap, the defect's charge goes from +2 to 0. (+2/0) lies 0.68 eV above the valence-band top and 1.92 eV below the conduction-band bottom. It takes more than one electron at once, but there the charge +1 lies 0.01 eV higher, so near that a negative U isn't shown. No negative state was found to be stable in the gap.", "Counting from the valence-band top, the study from r²SCAN+rVV10's energies, in HSE06's gap of 2.0 eV, has (+2/+1) at 0.27 eV; (+1/0) at 0.30 eV. That puts (+2/+1) 1.74 eV and (+1/0) 1.71 eV below HSE06's conduction-band bottom.", "At a charge of +2, its nearest Sn (at first 2.49 Å away) moves about 0.6 Å outwards, and its nearest Cd (at first 2.66 Å away) moves about 0.7 Å outwards, and two Se have formed a bond of 2.56 Å. At a charge of 0, its nearest Sn (at first 2.49 Å away) moves about 0.45 Å inwards, and its nearest Cd (at first 2.66 Å away) moves about 0.05 Å inwards.", "No run was made at a negative charge, since the search stops where PBEsol shows no level of the defect's own for more electrons, so such a state isn't ruled out."]}, "run_times": {"this_property": ["Our DFT code, r²SCAN DFPT permittivity and Born charges with their ground state (56 atoms, 12 k-points, 24-point k-mesh for the density and further k-points of its own for the field's response): 10 min on 16 vCPUs (AMD EPYC).", "Our DFT code, RPA@r²SCAN dielectric matrix at one q-point with its ground state (56 atoms, 1 k-point, 7,810 empty bands, 100 eV screening cutoff): 90 min on 16 vCPUs (Intel Xeon).", "Our DFT code, DD-RSH-CAM single point (56 atoms, 4 k-points): 16 min on 32 vCPUs (AMD EPYC).", "Our DFT code, DD-RSH-CAM's screened stand-in single point with band energies (56 atoms, 4 k-points, bands at 1 k-point): 18 min on 32 vCPUs (AMD EPYC).", "Our DFT code, r²SCAN single point, 2 runs (56 atoms): 22 s (6 k-points) and 2.6 min (24 k-points) on 16 vCPUs.", "Our DFT code, r²SCAN single point with band energies, 3 runs (56 atoms, 6 k-points): from 2.4 min (bands at 27 k-points) to 6.4 min (bands at 14 k-points) on 16 vCPUs (Intel Xeon), summing to 13 min.", "Our DFT code, HSE06 single point with band energies (56 atoms, 4 k-points, bands at 1 k-point): 24 min on 32 vCPUs (Intel Xeon).", "Our DFT code, r²SCAN single point with band energies (56 atoms, 18 k-points, bands at 4 k-points): 55 s on 16 vCPUs (AMD EPYC).", "Our DFT code, r²SCAN DFPT Γ-point phonons, permittivity and Born charges with their ground state (56 atoms, 12 k-points, 24-point k-mesh for the density and further k-points of its own for the field's response): 31 min on 16 vCPUs (AMD EPYC).", "pydefect, finite-size charge corrections, 10 runs: 2 to 3 s each on 4 vCPUs, summing to 25 s.", "Its runs, timed or not, include those on the perfect crystal, and the semilocal search for the defect's structures."]}}